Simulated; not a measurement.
{"formula": "B8O", "space_group": "C2/m", "property": "electric field gradients and quadrupole couplings", "method": {"name": "r²SCAN", "program": "dft", "known_error": "In our tests on 74 crystals, 83 quadrupole couplings of various elements lay typically 10% from the measured ones, and within 25% four times in five, though small ones can be far off."}, "notes": ["The gradients are for atoms at rest. Vzz is the tensor's principal value of largest size. A coupling is the size of eQVzz/h, for the isotope's tabulated quadrupole moment Q (Stone, IAEA, INDC(NDS)-0833, 2021). A site's number counts its element's sites in the structure's order.", "The remaining notes are on the crystal's structure and ground state.", "The gap in r²SCAN is typically 20 to 30% too narrow, by our tests."], "values": {"sites": {"B1": {"Vzz_1e21_V_per_m2": -1.22, "asymmetry": 0.47, "Vzz_axis": "along c (towards a neighbouring B)", "isotope": "11B", "quadrupole_coupling_size_MHz": 1.2, "highest_NQR_line_MHz": 0.622}, "B2": {"Vzz_1e21_V_per_m2": 1.41, "asymmetry": 0.18, "Vzz_axis": "at 56° to its shortest bond (to B)", "isotope": "11B", "quadrupole_coupling_size_MHz": 1.39, "highest_NQR_line_MHz": 0.698}, "B3": {"Vzz_1e21_V_per_m2": 1.21, "asymmetry": 0.18, "Vzz_axis": "towards a neighbouring O", "isotope": "11B", "quadrupole_coupling_size_MHz": 1.19, "highest_NQR_line_MHz": 0.597}, "B4": {"Vzz_1e21_V_per_m2": -1.19, "asymmetry": 0.17, "Vzz_axis": "towards a neighbouring B", "isotope": "11B", "quadrupole_coupling_size_MHz": 1.17, "highest_NQR_line_MHz": 0.586}, "B5": {"Vzz_1e21_V_per_m2": 1.11, "asymmetry": 0.33, "Vzz_axis": "towards a neighbouring O", "isotope": "11B", "quadrupole_coupling_size_MHz": 1.09, "highest_NQR_line_MHz": 0.553}, "B6": {"Vzz_1e21_V_per_m2": 1.2, "asymmetry": 0.19, "Vzz_axis": "towards a neighbouring O", "isotope": "11B", "quadrupole_coupling_size_MHz": 1.18, "highest_NQR_line_MHz": 0.592}, "B7": {"Vzz_1e21_V_per_m2": -1.18, "asymmetry": 0.19, "Vzz_axis": "towards a neighbouring B", "isotope": "11B", "quadrupole_coupling_size_MHz": 1.16, "highest_NQR_line_MHz": 0.584}, "B8": {"Vzz_1e21_V_per_m2": -1.31, "asymmetry": 0.32, "Vzz_axis": "towards a neighbouring B", "isotope": "11B", "quadrupole_coupling_size_MHz": 1.29, "highest_NQR_line_MHz": 0.654}, "B9": {"Vzz_1e21_V_per_m2": 1.1, "asymmetry": 0.33, "Vzz_axis": "towards a neighbouring O", "isotope": "11B", "quadrupole_coupling_size_MHz": 1.08, "highest_NQR_line_MHz": 0.551}, "B10": {"Vzz_1e21_V_per_m2": -1.23, "asymmetry": 0.47, "Vzz_axis": "towards a neighbouring B", "isotope": "11B", "quadrupole_coupling_size_MHz": 1.21, "highest_NQR_line_MHz": 0.626}, "B11": {"Vzz_1e21_V_per_m2": -1.33, "asymmetry": 0.32, "Vzz_axis": "towards a neighbouring B", "isotope": "11B", "quadrupole_coupling_size_MHz": 1.31, "highest_NQR_line_MHz": 0.665}, "B12": {"Vzz_1e21_V_per_m2": 1.41, "asymmetry": 0.2, "Vzz_axis": "at 56° to its shortest bond (to B)", "isotope": "11B", "quadrupole_coupling_size_MHz": 1.38, "highest_NQR_line_MHz": 0.696}, "B13": {"Vzz_1e21_V_per_m2": 1.11, "asymmetry": 0.32, "Vzz_axis": "towards a neighbouring O", "isotope": "11B", "quadrupole_coupling_size_MHz": 1.09, "highest_NQR_line_MHz": 0.556}, "B14": {"Vzz_1e21_V_per_m2": -1.33, "asymmetry": 0.3, "Vzz_axis": "towards a neighbouring B", "isotope": "11B", "quadrupole_coupling_size_MHz": 1.3, "highest_NQR_line_MHz": 0.661}, "O1": {"Vzz_1e21_V_per_m2": -13.7, "asymmetry": 0.02, "isotope": "17O", "quadrupole_coupling_size_MHz": 8.46, "highest_NQR_line_MHz": 2.54}, "O2": {"Vzz_1e21_V_per_m2": -14.0, "asymmetry": 0.02, "isotope": "17O", "quadrupole_coupling_size_MHz": 8.66, "highest_NQR_line_MHz": 2.6}}}, "structure": {"cell": {"a": 14.73, "b": 10.578, "c": 5.125, "beta": 92.62}, "sites": [["B", "4i", 0.0006, 0, 0.3353], ["B", "4i", 0.1058, 0, 0.8588], ["B", "4i", 0.3989, 0, 0.1227], ["B", "4i", 0.4998, 0, 0.6645], ["B", "8j", 0.031, 0.1307, 0.8576], ["B", "8j", 0.0307, 0.3682, 0.8593], ["B", "8j", 0.0836, 0.4168, 0.1685], ["B", "8j", 0.0857, 0.0833, 0.1616], ["B", "8j", 0.149, 0.2488, 0.6216], ["B", "8j", 0.1662, 0.1675, 0.3301], ["B", "8j", 0.1677, 0.3368, 0.3302], ["B", "8j", 0.2147, 0.1088, 0.6409], ["B", "8j", 0.2202, 0.382, 0.6402], ["B", "8j", 0.2493, 0.2462, 0.8355], ["O", "4i", 0.309, 0, 0.2363], ["O", "8j", 0.0597, 0.2499, 0.7387]], "relaxed_in": "r²SCAN", "starting_structure": "a calculated one from the Materials Project"}, "ground_state": {"method": "r²SCAN", "program": "dft", "energy_above_hull_meV_per_atom": 23, "magnetic_order": "none"}, "notes_on_the_results": {"notes": ["By Löwdin's projections, B11's p orbital along the axis of Vzz holds 0.94 electrons, and the two across it 0.73 each on average; B12's p orbital along the axis of Vzz holds 0.70 electrons, and the two across it 0.78 each on average; B2's p orbital along the axis of Vzz holds 0.70 electrons, and the two across it 0.78 each on average. These counts move charge from anions to cations, so they compare only between sites with like neighbours, and to about 0.03 electron. In our tests such counts followed large changes of a gradient, but not always those of about 10%."]}, "run_times": {"this_property": ["r²SCAN single point with electric field gradients (54 atoms, 96 k-points): 10 s on 16 vCPUs (AMD EPYC).", "r²SCAN single point (54 atoms, 96 k-points): 22 s on 16 vCPUs (AMD EPYC).", "Together these used 8.5 vCPU-minutes."]}}